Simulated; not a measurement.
{"formula": "SeI2Br6", "space_group": "C2/c", "property": "relaxed structure and formation energy", "method": {"name": "r²SCAN+rVV10", "program": "dft", "known_error": "On crystals of molecules or chains in our tests, it missed measured formation enthalpies by 0.07 eV per atom and volumes by 3% on average. Its competing phases and elements may have used any of our builds. Put on one zero, their energies agreed within 0.13 meV per atom in nine of ten, but about one magnetic run in fifty ended in another state."}, "notes": ["The values with spin–orbit coupling rest on a further run, with no atom moved. All the others leave it out.", "The hull is built from a list of measured and predicted phases of these elements, in the same method. Most of those were relaxed by a learned potential and then loosely by DFT, which in a few left the potential's cell as it was.", "A label such as Br1 counts that element's sites, in the structure's order.", "The gap of a halide in r²SCAN+rVV10 is typically 25 to 35% too narrow, by our tests."], "caution": "Some of these results are doubtful; see the notes after them.", "structure": {"cell": {"a": 14.019, "b": 12.574, "c": 8.207, "beta": 117.02}, "sites": [["Se", "4e", 0, 0.1989, 0.25], ["I", "8f", 0.1464, 0.4877, 0.2362], ["Br", "8f", 0.1105, 0.2141, 0.5959], ["Br", "8f", 0.1294, 0.0887, 0.2271], ["Br", "8f", 0.1474, 0.3584, 0.9806]], "relaxed_in": "r²SCAN+rVV10", "before_relaxation": {"source": "a calculated one from the Alexandria database", "space_group": "C2/c", "cell": {"a": 15.524, "b": 14.726, "c": 8.728, "beta": 114.44}, "sites": [["Se", "4e", 0, 0.1902, 0.25], ["I", "8f", 0.1646, 0.4979, 0.1444], ["Br", "8f", 0.039, 0.2228, 0.5595], ["Br", "8f", 0.1322, 0.0926, 0.2956], ["Br", "8f", 0.1613, 0.388, 0.8932]]}}, "values": {"formation_energy_eV_per_atom": -0.049, "energy_above_hull_meV_per_atom": 68, "cohesive_energy_eV_per_atom": 1.66, "band_gap_eV": 1.42, "gap_is_direct": false, "least_direct_gap_eV": 1.46, "density_g_per_cm3": 4.19, "volume_Å3_per_atom": 35.8, "magnetic_order": "none", "formation_energy_with_spin_orbit_eV_per_atom": -0.052, "band_gap_with_spin_orbit_eV": 1.35, "least_direct_gap_with_spin_orbit_eV": 1.38, "dimensions_of_bonding": 1, "is_polar": false, "nearest_neighbours_Å": {"Se–Br": 2.36, "I–Br": 2.66}, "neighbours": {"Se": "4 Br (2 at 2.36 and 2 at 2.55 Å)", "I": "2 Br at 2.66 and 2.78 Å (174° apart)", "Br1": "1 Se at 2.55 Å", "Br2": "1 Se at 2.36 Å", "Br3": "2 I at 2.66 and 2.78 Å (98° apart)"}, "lowest_mixture_of_other_formulas": [{"formula": "SeBr4", "space_group": "C2/c", "share_of_atoms": 0.556, "formation_energy_eV_per_atom": -0.154, "structure_is_by_analogy": true}, {"formula": "IBr", "space_group": "Cmcm", "share_of_atoms": 0.444, "formation_energy_eV_per_atom": -0.07, "structure_is_from": "the Materials Project"}], "energy_above_that_mixture_meV_per_atom": 68}, "notes_on_the_results": {"notes": ["DFT reaches this structure both by itself and after a learned potential has taken the relaxation's first steps. No distortion of lower symmetry was looked for, except any that an order of spins or orbitals brings, so the crystal may be unstable against one.", "The crystal's relaxation moved far from the starting structure.", "The strongest bonds, judged by their lengths, form chains and separate SeBr₄ groups, and the shortest contact between those is I–Br at 3.27 Å.", "The formation energy is relative to trigonal Se, solid I₂ and solid Br₂.", "No moments survive from a start with parallel spins.", "The band gap is indirect, from a point near k = (0.67, 0, −0.33) to a point near k = (0.94, 0, −0.26). At their nearest, the two edges' k-points lie 0.18 Å⁻¹ apart. The least direct gap lies at a point near k = (0.9, 0, −0.2). Here k is in the reciprocal axes of the conventional cell."]}, "run_times": {"relaxation_and_ground_state": ["The learned potential PET-MAD, first guess at the structure, which DFT may not use (18 atoms): 25 s on 4 vCPUs (Intel Xeon).", "r²SCAN+rVV10 single point, 2 runs (18 atoms, spin-polarised): 5 s (12 k-points) and 16 s (18 k-points) on 16 vCPUs.", "r²SCAN+rVV10 single point (18 atoms, 12 k-points): 15 s on 4 vCPUs (Intel Xeon).", "r²SCAN+rVV10 relaxation, 5 runs (18 atoms): from 4 s (18 k-points, 2 steps) to 29 s (12 k-points, 11 steps) on 16 vCPUs, summing to 83 s.", "r²SCAN+rVV10 single point with band energies, 3 runs (18 atoms, 18 k-points): from 13 s (bands at 15 k-points) to 21 s (bands at 43 k-points) on 16 vCPUs (Intel Xeon), summing to 52 s.", "r²SCAN+rVV10+SOC single point with band energies (18 atoms, 12 k-points, bands at 13 k-points): 36 s on 16 vCPUs (Intel Xeon).", "Together these used 54 vCPU-minutes."]}}